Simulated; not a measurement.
{"material": "amorphous Ti₀.₆Zr₀.₄O₁.₂₂N₀.₅₂ on 4H-SiC", "family": "amorphous insulators on GaN and silicon carbide", "design": {"channel": "4H-SiC", "host": "Ti", "guest": "Zr", "share": 0.4, "nitrogen": 0.3}, "what": "one periodic stack of amorphous Ti₀.₆Zr₀.₄O₁.₂₂N₀.₅₂ and 4H-SiC(0001), with two interfaces", "formula": "Ti22Zr15C120H24N22O53Si120", "method": "Quenched from the melt with the learned potential PET-MAD, and partly relaxed in r²SCAN with the channel's inner planes held. The barriers use this stack's line-up, HSE06 edges for the channel, and dielectric-dependent PBE0 edges for the vibrating glass. The channel is two mirrored halves, whose backs are capped with hydrogen and face each other across a gap.", "check_against_measurements": {"summary": "Barriers for holes were compared with 18 photoemission values from three groups, mostly of simple oxides on GaN. A change of insulator within one group's values was 0.63 eV off, against 1.03 eV for predicting no change, but among the metal oxides alone it was hardly better than predicting no change. Barriers for electrons failed the same check (1.6 eV off, no better than no change), and oxynitrides, the interface's own dipole and the other properties are unchecked.", "properties": {"barrier for holes": {"bar": "missed, with an error in a change of 0.63 eV, where 0.5 was allowed and predicting no change gives 1.03", "least_change_taken_as_resolved": "0.65 eV"}}, "failed": {"barrier for electrons": "an error in a change of 1.63 eV, against a bar of 0.50 and 1.60 for predicting no change"}}, "known_limit": "Against 12 measured cases on GaN and SiC, ten of this method's conduction edges were within about 0.8 eV, as often high as low. MgO's was about 3 eV too low, and that of an oxide of Al and Ti 1.5 eV too high. So a change in the barrier for electrons between insulators was no better than predicting none.", "caveats": ["By our own rule, a cell is partly crystallised if its cations' strongest Bragg peak is over half a perfect crystal's. Glassy ones have 0.15 to 0.4 of it, and some lie between.", "The hybrid's gaps of these glasses can miss those of real films by about 2 eV either way. Silica's is 9.9 eV against a measured 8.9 (Afanas'ev and Stesmans, 2000), and MgO's barriers on GaN are 2.3 eV for holes and 0.1 for electrons, against a measured 1.2 and 2.8 (Supardan and colleagues, 2019)."], "quench_ps": 13.8, "partly_crystallised": false, "strongest_bragg_peak_of_the_cations": 0.313, "barriers_ev": {"electrons": -1.234, "holes": 1.353}, "r2scan_gap_at_one_k_point_ev": 1.363, "largest_force_left_ev_angstrom": 0.157, "structure_from_learned_potential": {"lattice_angstrom": [[9.228, 5.328, 0.0], [-9.228, 5.328, 0.0], [0.0, 0.0, 43.383]], "sites_fractional": [["Si", 0.0011, 0.503, 0.6312], ["Si", 0.1671, 0.8368, 0.6315], ["Si", 0.999, 0.0065, 0.6329], ["Si", 0.1677, 0.3399, 0.6327], ["Si", 0.3325, 0.6726, 0.6328], ["Si", 0.3366, 0.1737, 0.6327], ["Si", 0.5012, 0.503, 0.6311], ["Si", 0.6703, 0.8379, 0.6323], ["Si", 0.5035, 0.0061, 0.6315], ["Si", 0.6666, 0.336, 0.6312], ["Si", 0.835, 0.6718, 0.6309], ["Si", 0.8339, 0.1721, 0.6311], ["C", 0.1665, 0.6702, 0.6169], ["C", 0.3347, 0.0049, 0.618], ["C", 0.1682, 0.1716, 0.6187], ["C", 0.3346, 0.5051, 0.6178], ["C", 0.5019, 0.8373, 0.6181], ["C", 0.5014, 0.3373, 0.6166], ["C", 0.6669, 0.6701, 0.617], ["C", 0.8336, 0.0045, 0.617], ["C", 0.6683, 0.1712, 0.6164], ["C", 0.8341, 0.5033, 0.6174], ["C", 0.0019, 0.8401, 0.6177], ["C", 0.0014, 0.3366, 0.6168], ["Si", 0.1667, 0.6671, 0.5737], ["Si", 0.3335, 0.001, 0.5741], ["Si", 0.1668, 0.1675, 0.5744], ["Si", 0.3333, 0.5008, 0.5741], ["Si", 0.5004, 0.8338, 0.5742], ["Si", 0.5, 0.3338, 0.5735], ["Si", 0.6664, 0.6673, 0.5737], ["Si", 0.8333, 0.0006, 0.5738], ["Si", 0.667, 0.1673, 0.5734], ["Si", 0.8334, 0.5003, 0.5738], ["Si", 0.0004, 0.8349, 0.574], ["Si", 0.0004, 0.3337, 0.5736], ["C", 0.1667, 0.5, 0.5593], ["C", 0.3333, 0.8333, 0.5593], ["C", 0.1667, 1.0, 0.5593], ["C", 0.3333, 0.3333, 0.5593], ["C", 0.5, 0.6667, 0.5593], ["C", 0.5, 0.1667, 0.5593], ["C", 0.6667, 0.5, 0.5593], ["C", 0.8333, 0.8333, 0.5593], ["C", 0.6667, 1.0, 0.5593], ["C", 0.8333, 0.3333, 0.5593], ["C", 0.0, 0.6667, 0.5593], ["C", 0.0, 0.1667, 0.5593], ["Si", 0.1667, 0.5, 0.5156], ["Si", 0.3333, 0.8333, 0.5156], ["Si", 0.1667, 1.0, 0.5156], ["Si", 0.3333, 0.3333, 0.5156], ["Si", 0.5, 0.6667, 0.5156], ["Si", 0.5, 0.1667, 0.5156], ["Si", 0.6667, 0.5, 0.5156], ["Si", 0.8333, 0.8333, 0.5156], ["Si", 0.6667, 1.0, 0.5156], ["Si", 0.8333, 0.3333, 0.5156], ["Si", 0.0, 0.6667, 0.5156], ["Si", 0.0, 0.1667, 0.5156], ["C", 0.1667, 0.6667, 0.5011], ["C", 0.3333, 0.0, 0.5011], ["C", 0.1667, 0.1667, 0.5011], ["C", 0.3333, 0.5, 0.5011], ["C", 0.5, 0.8333, 0.5011], ["C", 0.5, 0.3333, 0.5011], ["C", 0.6667, 0.6667, 0.5011], ["C", 0.8333, 0.0, 0.5011], ["C", 0.6667, 0.1667, 0.5011], ["C", 0.8333, 0.5, 0.5011], ["C", 0.0, 0.8333, 0.5011], ["C", 0.0, 0.3333, 0.5011], ["Si", 0.1667, 0.6667, 0.4576], ["Si", 0.3333, 0.0, 0.4576], ["Si", 0.1667, 0.1667, 0.4576], ["Si", 0.3333, 0.5, 0.4576], ["Si", 0.5, 0.8333, 0.4576], ["Si", 0.5, 0.3333, 0.4576], ["Si", 0.6667, 0.6667, 0.4576], ["Si", 0.8333, 0.0, 0.4576], ["Si", 0.6667, 0.1667, 0.4576], ["Si", 0.8333, 0.5, 0.4576], ["Si", 0.0, 0.8333, 0.4576], ["Si", 0.0, 0.3333, 0.4576], ["C", 1.0, 0.5, 0.4432], ["C", 0.1667, 0.8333, 0.4432], ["C", 0.0, 0.0, 0.4432], ["C", 0.1667, 0.3333, 0.4432], ["C", 0.3333, 0.6667, 0.4432], ["C", 0.3333, 0.1667, 0.4432], ["C", 0.5, 0.5, 0.4432], ["C", 0.6667, 0.8333, 0.4432], ["C", 0.5, 1.0, 0.4432], ["C", 0.6667, 0.3333, 0.4432], ["C", 0.8333, 0.6667, 0.4432], ["C", 0.8333, 0.1667, 0.4432], ["Si", 1.0, 0.5, 0.3995], ["Si", 0.1667, 0.8333, 0.3995], ["Si", 0.0, 0.0, 0.3995], ["Si", 0.1667, 0.3333, 0.3995], ["Si", 0.3333, 0.6667, 0.3995], ["Si", 0.3333, 0.1667, 0.3995], ["Si", 0.5, 0.5, 0.3995], ["Si", 0.6667, 0.8333, 0.3995], ["Si", 0.5, 1.0, 0.3995], ["Si", 0.6667, 0.3333, 0.3995], ["Si", 0.8333, 0.6667, 0.3995], ["Si", 0.8333, 0.1667, 0.3995], ["C", 0.1667, 0.6667, 0.385], ["C", 0.3333, 0.0, 0.385], ["C", 0.1667, 0.1667, 0.385], ["C", 0.3333, 0.5, 0.385], ["C", 0.5, 0.8333, 0.385], ["C", 0.5, 0.3333, 0.385], ["C", 0.6667, 0.6667, 0.385], ["C", 0.8333, 0.0, 0.385], ["C", 0.6667, 0.1667, 0.385], ["C", 0.8333, 0.5, 0.385], ["C", 0.0, 0.8333, 0.385], ["C", 0.0, 0.3333, 0.385], ["H", 0.1667, 0.6667, 0.3603], ["H", 0.3333, 0.0, 0.3603], ["H", 0.1667, 0.1667, 0.3603], ["H", 0.3333, 0.5, 0.3603], ["H", 0.5, 0.8333, 0.3603], ["H", 0.5, 0.3333, 0.3603], ["H", 0.6667, 0.6667, 0.3603], ["H", 0.8333, 0.0, 0.3603], ["H", 0.6667, 0.1667, 0.3603], ["H", 0.8333, 0.5, 0.3603], ["H", 0.0, 0.8333, 0.3603], ["H", 0.0, 0.3333, 0.3603], ["Si", 0.9992, 0.5016, 0.9998], ["Si", 0.1612, 0.8328, 0.9986], ["Si", 0.9969, 0.9992, 0.9984], ["Si", 0.1637, 0.3349, 0.9991], ["Si", 0.3309, 0.6651, 0.9998], ["Si", 0.3327, 0.1699, 0.0002], ["Si", 0.4998, 0.5021, 0.0], ["Si", 0.6619, 0.8318, 0.9994], ["Si", 0.4952, 0.9984, 0.003], ["Si", 0.6655, 0.335, 0.9999], ["Si", 0.8311, 0.6671, 0.0004], ["Si", 0.8285, 0.1679, 0.9988], ["C", 0.1656, 0.668, 0.0137], ["C", 0.3283, 0.9998, 0.0147], ["C", 0.1633, 0.1669, 0.0133], ["C", 0.3313, 0.4993, 0.0143], ["C", 0.4969, 0.8311, 0.0149], ["C", 0.499, 0.3354, 0.0143], ["C", 0.6653, 0.6684, 0.0145], ["C", 0.8302, 0.0001, 0.0129], ["C", 0.6634, 0.1663, 0.0149], ["C", 0.8333, 0.5019, 0.0146], ["C", 0.9975, 0.8348, 0.0142], ["C", 0.9967, 0.3332, 0.0142], ["Si", 0.1664, 0.6669, 0.0576], ["Si", 0.3319, 0.9998, 0.0581], ["Si", 0.1658, 0.1666, 0.0575], ["Si", 0.3328, 0.4997, 0.0578], ["Si", 0.4995, 0.8324, 0.0583], ["Si", 0.4999, 0.3338, 0.0579], ["Si", 0.6666, 0.6672, 0.058], ["Si", 0.8329, 0.0, 0.0573], ["Si", 0.6667, 0.167, 0.0582], ["Si", 0.8336, 0.5004, 0.0579], ["Si", 0.9999, 0.8339, 0.0577], ["Si", 0.9993, 0.3333, 0.0577], ["C", 0.1667, 0.5, 0.0724], ["C", 0.3333, 0.8333, 0.0724], ["C", 0.1667, 1.0, 0.0724], ["C", 0.3333, 0.3333, 0.0724], ["C", 0.5, 0.6667, 0.0724], ["C", 0.5, 0.1667, 0.0724], ["C", 0.6667, 0.5, 0.0724], ["C", 0.8333, 0.8333, 0.0724], ["C", 0.6667, 1.0, 0.0724], ["C", 0.8333, 0.3333, 0.0724], ["C", 0.0, 0.6667, 0.0724], ["C", 0.0, 0.1667, 0.0724], ["Si", 0.1667, 0.5, 0.1161], ["Si", 0.3333, 0.8333, 0.1161], ["Si", 0.1667, 1.0, 0.1161], ["Si", 0.3333, 0.3333, 0.1161], ["Si", 0.5, 0.6667, 0.1161], ["Si", 0.5, 0.1667, 0.1161], ["Si", 0.6667, 0.5, 0.1161], ["Si", 0.8333, 0.8333, 0.1161], ["Si", 0.6667, 1.0, 0.1161], ["Si", 0.8333, 0.3333, 0.1161], ["Si", 0.0, 0.6667, 0.1161], ["Si", 0.0, 0.1667, 0.1161], ["C", 0.1667, 0.6667, 0.1306], ["C", 0.3333, 0.0, 0.1306], ["C", 0.1667, 0.1667, 0.1306], ["C", 0.3333, 0.5, 0.1306], ["C", 0.5, 0.8333, 0.1306], ["C", 0.5, 0.3333, 0.1306], ["C", 0.6667, 0.6667, 0.1306], ["C", 0.8333, 0.0, 0.1306], ["C", 0.6667, 0.1667, 0.1306], ["C", 0.8333, 0.5, 0.1306], ["C", 0.0, 0.8333, 0.1306], ["C", 0.0, 0.3333, 0.1306], ["Si", 0.1667, 0.6667, 0.1741], ["Si", 0.3333, 0.0, 0.1741], ["Si", 0.1667, 0.1667, 0.1741], ["Si", 0.3333, 0.5, 0.1741], ["Si", 0.5, 0.8333, 0.1741], ["Si", 0.5, 0.3333, 0.1741], ["Si", 0.6667, 0.6667, 0.1741], ["Si", 0.8333, 0.0, 0.1741], ["Si", 0.6667, 0.1667, 0.1741], ["Si", 0.8333, 0.5, 0.1741], ["Si", 0.0, 0.8333, 0.1741], ["Si", 0.0, 0.3333, 0.1741], ["C", 1.0, 0.5, 0.1885], ["C", 0.1667, 0.8333, 0.1885], ["C", 0.0, 0.0, 0.1885], ["C", 0.1667, 0.3333, 0.1885], ["C", 0.3333, 0.6667, 0.1885], ["C", 0.3333, 0.1667, 0.1885], ["C", 0.5, 0.5, 0.1885], ["C", 0.6667, 0.8333, 0.1885], ["C", 0.5, 1.0, 0.1885], ["C", 0.6667, 0.3333, 0.1885], ["C", 0.8333, 0.6667, 0.1885], ["C", 0.8333, 0.1667, 0.1885], ["Si", 1.0, 0.5, 0.2322], ["Si", 0.1667, 0.8333, 0.2322], ["Si", 0.0, 0.0, 0.2322], ["Si", 0.1667, 0.3333, 0.2322], ["Si", 0.3333, 0.6667, 0.2322], ["Si", 0.3333, 0.1667, 0.2322], ["Si", 0.5, 0.5, 0.2322], ["Si", 0.6667, 0.8333, 0.2322], ["Si", 0.5, 1.0, 0.2322], ["Si", 0.6667, 0.3333, 0.2322], ["Si", 0.8333, 0.6667, 0.2322], ["Si", 0.8333, 0.1667, 0.2322], ["C", 0.1667, 0.6667, 0.2467], ["C", 0.3333, 0.0, 0.2467], ["C", 0.1667, 0.1667, 0.2467], ["C", 0.3333, 0.5, 0.2467], ["C", 0.5, 0.8333, 0.2467], ["C", 0.5, 0.3333, 0.2467], ["C", 0.6667, 0.6667, 0.2467], ["C", 0.8333, 0.0, 0.2467], ["C", 0.6667, 0.1667, 0.2467], ["C", 0.8333, 0.5, 0.2467], ["C", 0.0, 0.8333, 0.2467], ["C", 0.0, 0.3333, 0.2467], ["H", 0.1667, 0.6667, 0.2714], ["H", 0.3333, 0.0, 0.2714], ["H", 0.1667, 0.1667, 0.2714], ["H", 0.3333, 0.5, 0.2714], ["H", 0.5, 0.8333, 0.2714], ["H", 0.5, 0.3333, 0.2714], ["H", 0.6667, 0.6667, 0.2714], ["H", 0.8333, 0.0, 0.2714], ["H", 0.6667, 0.1667, 0.2714], ["H", 0.8333, 0.5, 0.2714], ["H", 0.0, 0.8333, 0.2714], ["H", 0.0, 0.3333, 0.2714], ["O", 0.8102, 0.0501, 0.904], ["O", 0.5366, 0.1084, 0.8357], ["N", 0.8337, 0.1806, 0.6714], ["Zr", 0.9744, 0.7763, 0.9296], ["O", 0.7084, 0.2209, 0.7852], ["O", 0.1836, 0.9201, 0.902], ["O", 0.3398, 0.1701, 0.9624], ["Ti", 0.2451, 0.7682, 0.6991], ["N", 0.8146, 0.8705, 0.7271], ["O", 0.207, 0.8341, 0.7893], ["N", 0.5494, 0.8075, 0.9028], ["O", 0.4353, 0.2508, 0.8813], ["Zr", 0.0097, 0.1517, 0.8169], ["O", 0.6902, 0.6677, 0.9045], ["N", 0.154, 0.836, 0.9588], ["O", 0.5382, 0.2088, 0.7202], ["O", 0.0008, 0.4925, 0.6689], ["N", 0.3277, 0.6794, 0.6722], ["O", 0.5002, 0.4972, 0.6695], ["Zr", 0.7336, 0.8684, 0.8754], ["O", 0.9914, 0.9992, 0.9596], ["Ti", 0.155, 0.7587, 0.8717], ["Ti", 0.3266, 0.9524, 0.8235], ["O", 0.6916, 0.8424, 0.6701], ["N", 0.3888, 0.1296, 0.7855], ["Zr", 0.7337, 0.5624, 0.87], ["Ti", 0.8552, 0.0315, 0.6974], ["O", 0.1641, 0.1824, 0.848], ["O", 0.9871, 0.3272, 0.8364], ["Ti", 0.3832, 0.6922, 0.8754], ["Ti", 0.9601, 0.9197, 0.7573], ["O", 0.3424, 0.9311, 0.7233], ["Zr", 0.6653, 0.0367, 0.8102], ["O", 0.5227, 0.4958, 0.8521], ["Ti", 0.6474, 0.1562, 0.697], ["O", 0.5111, 0.5222, 0.9626], ["Zr", 0.3482, 0.5295, 0.6997], ["O", 0.6081, 0.6987, 0.7782], ["Ti", 0.5367, 0.6488, 0.9314], ["O", 0.9563, 0.18, 0.7248], ["O", 0.6694, 0.0187, 0.7202], ["Zr", 0.3248, 0.3703, 0.8749], ["Ti", 0.5807, 0.5293, 0.7523], ["O", 0.4845, 0.9869, 0.9649], ["Zr", 0.9923, 0.7649, 0.8126], ["N", 0.1532, 0.9186, 0.8431], ["Ti", 0.8612, 0.5313, 0.7416], ["O", 0.8092, 0.0268, 0.8415], ["O", 0.3547, 0.1963, 0.6703], ["Zr", 0.4626, 0.5913, 0.815], ["O", 0.8439, 0.0884, 0.782], ["O", 0.0049, 0.4995, 0.9612], ["O", 0.9448, 0.9123, 0.8923], ["Ti", 0.1248, 0.5078, 0.8177], ["O", 0.1675, 0.3568, 0.6705], ["O", 0.5612, 0.7721, 0.843], ["N", 0.4987, 0.0445, 0.9055], ["Zr", 0.5772, 0.8262, 0.7448], ["Ti", 0.8816, 0.2667, 0.7593], ["Ti", 0.5639, 0.1907, 0.8784], ["N", 0.0044, 0.4498, 0.7775], ["O", 0.9416, 0.7435, 0.765], ["Ti", 0.1245, 0.0305, 0.8775], ["N", 0.7163, 0.5363, 0.7197], ["N", 0.8404, 0.3482, 0.724], ["O", 0.9799, 0.9512, 0.8002], ["O", 0.3557, 0.7034, 0.7319], ["Ti", 0.8282, 0.3483, 0.9411], ["N", 0.1541, 0.3423, 0.9594], ["Zr", 0.6315, 0.9916, 0.9315], ["O", 0.519, 0.0228, 0.669], ["Ti", 0.1736, 0.573, 0.753], ["O", 0.1541, 0.0381, 0.7466], ["N", 0.551, 0.6473, 0.7204], ["O", 0.8342, 0.6805, 0.6679], ["Zr", 0.3338, 0.0119, 0.9384], ["Ti", 0.7249, 0.7069, 0.698], ["O", 0.72, 0.3892, 0.8456], ["O", 0.0241, 0.366, 0.9084], ["N", 0.2817, 0.5139, 0.8469], ["Ti", 0.2831, 0.9762, 0.7579], ["O", 0.1743, 0.1872, 0.9048], ["Ti", 0.312, 0.2618, 0.7683], ["O", 0.2142, 0.6589, 0.8988], ["O", 0.1525, 0.2664, 0.7842], ["O", 0.9851, 0.0192, 0.6704], ["N", 0.9347, 0.6157, 0.8948], ["O", 0.8179, 0.724, 0.8414], ["Zr", 0.0006, 0.1639, 0.9321], ["O", 0.2887, 0.5928, 0.7893], ["O", 0.7313, 0.4793, 0.7761], ["N", 0.3333, 0.82, 0.85], ["Zr", 0.9382, 0.43, 0.8737], ["O", 0.6533, 0.3232, 0.669], ["N", 0.0417, 0.6098, 0.838], ["Zr", 0.5928, 0.3102, 0.8038], ["O", 0.3287, 0.6532, 0.9616], ["O", 0.5172, 0.9002, 0.7836], ["Ti", 0.9834, 0.3469, 0.6948], ["O", 0.6426, 0.8269, 0.961], ["O", 0.1551, 0.4403, 0.7246], ["Ti", 0.1947, 0.5031, 0.9355], ["O", 0.7492, 0.3081, 0.8984], ["N", 0.4004, 0.3676, 0.7307], ["O", 0.0832, 0.653, 0.7279], ["N", 0.6852, 0.341, 0.9614], ["O", 0.1713, 0.8316, 0.6692], ["N", 0.3605, 0.5221, 0.9086], ["Ti", 0.4986, 0.3248, 0.6965], ["N", 0.4641, 0.4109, 0.791], ["O", 0.8357, 0.6758, 0.9628], ["N", 0.823, 0.1702, 0.9585]]}, "structure_after_r2scan": {"lattice_angstrom": [[9.228, 5.328, 0.0], [-9.228, 5.328, 0.0], [0.0, 0.0, 43.383]], "sites_fractional": [["Si", 0.9996, 0.4983, 0.6315], ["Si", 0.1659, 0.8321, 0.6315], ["Si", 0.9987, 0.0022, 0.6326], ["Si", 0.1663, 0.335, 0.6326], ["Si", 0.3316, 0.6679, 0.633], ["Si", 0.3347, 0.168, 0.632], ["Si", 0.5004, 0.4984, 0.631], ["Si", 0.6698, 0.8334, 0.6325], ["Si", 0.5026, 0.0017, 0.6314], ["Si", 0.6658, 0.3318, 0.6311], ["Si", 0.8345, 0.6674, 0.6311], ["Si", 0.8325, 0.167, 0.6313], ["C", 0.1655, 0.6659, 0.6172], ["C", 0.3336, 0.0001, 0.618], ["C", 0.1671, 0.1677, 0.6185], ["C", 0.3338, 0.501, 0.618], ["C", 0.5013, 0.8332, 0.6184], ["C", 0.5004, 0.3332, 0.6167], ["C", 0.6663, 0.6661, 0.6172], ["C", 0.8329, 0.0004, 0.6172], ["C", 0.6675, 0.1674, 0.6165], ["C", 0.8334, 0.4995, 0.6176], ["C", 0.0012, 0.8361, 0.6178], ["C", 0.0002, 0.3326, 0.617], ["Si", 0.1664, 0.6662, 0.5738], ["Si", 0.3333, 0.0, 0.574], ["Si", 0.1666, 0.1668, 0.5742], ["Si", 0.3332, 0.5003, 0.5741], ["Si", 0.5003, 0.833, 0.5742], ["Si", 0.5, 0.3332, 0.5735], ["Si", 0.6663, 0.6666, 0.5737], ["Si", 0.8331, 1.0, 0.5738], ["Si", 0.667, 0.1668, 0.5734], ["Si", 0.8333, 0.4996, 0.5738], ["Si", 0.0003, 0.8342, 0.574], ["Si", 0.0, 0.333, 0.5737], ["C", 0.1667, 0.5, 0.5593], ["C", 0.3333, 0.8333, 0.5593], ["C", 0.1667, 1.0, 0.5593], ["C", 0.3333, 0.3333, 0.5593], ["C", 0.5, 0.6667, 0.5593], ["C", 0.5, 0.1667, 0.5593], ["C", 0.6667, 0.5, 0.5593], ["C", 0.8333, 0.8333, 0.5593], ["C", 0.6667, 1.0, 0.5593], ["C", 0.8333, 0.3333, 0.5593], ["C", 0.0, 0.6667, 0.5593], ["C", 0.0, 0.1667, 0.5593], ["Si", 0.1667, 0.5, 0.5156], ["Si", 0.3333, 0.8333, 0.5156], ["Si", 0.1667, 1.0, 0.5156], ["Si", 0.3333, 0.3333, 0.5156], ["Si", 0.5, 0.6667, 0.5156], ["Si", 0.5, 0.1667, 0.5156], ["Si", 0.6667, 0.5, 0.5156], ["Si", 0.8333, 0.8333, 0.5156], ["Si", 0.6667, 1.0, 0.5156], ["Si", 0.8333, 0.3333, 0.5156], ["Si", 0.0, 0.6667, 0.5156], ["Si", 0.0, 0.1667, 0.5156], ["C", 0.1667, 0.6667, 0.5011], ["C", 0.3333, 0.0, 0.5011], ["C", 0.1667, 0.1667, 0.5011], ["C", 0.3333, 0.5, 0.5011], ["C", 0.5, 0.8333, 0.5011], ["C", 0.5, 0.3333, 0.5011], ["C", 0.6667, 0.6667, 0.5011], ["C", 0.8333, 0.0, 0.5011], ["C", 0.6667, 0.1667, 0.5011], ["C", 0.8333, 0.5, 0.5011], ["C", 0.0, 0.8333, 0.5011], ["C", 0.0, 0.3333, 0.5011], ["Si", 0.1667, 0.6667, 0.4576], ["Si", 0.3333, 0.0, 0.4576], ["Si", 0.1667, 0.1667, 0.4576], ["Si", 0.3333, 0.5, 0.4576], ["Si", 0.5, 0.8333, 0.4576], ["Si", 0.5, 0.3333, 0.4576], ["Si", 0.6667, 0.6667, 0.4576], ["Si", 0.8333, 0.0, 0.4576], ["Si", 0.6667, 0.1667, 0.4576], ["Si", 0.8333, 0.5, 0.4576], ["Si", 0.0, 0.8333, 0.4576], ["Si", 0.0, 0.3333, 0.4576], ["C", 1.0, 0.5, 0.4432], ["C", 0.1667, 0.8333, 0.4432], ["C", 0.0, 0.0, 0.4432], ["C", 0.1667, 0.3333, 0.4432], ["C", 0.3333, 0.6667, 0.4432], ["C", 0.3333, 0.1667, 0.4432], ["C", 0.5, 0.5, 0.4432], ["C", 0.6667, 0.8333, 0.4432], ["C", 0.5, 1.0, 0.4432], ["C", 0.6667, 0.3333, 0.4432], ["C", 0.8333, 0.6667, 0.4432], ["C", 0.8333, 0.1667, 0.4432], ["Si", 1.0, 0.5, 0.3995], ["Si", 0.1667, 0.8333, 0.3995], ["Si", 0.0, 0.0, 0.3995], ["Si", 0.1667, 0.3333, 0.3995], ["Si", 0.3333, 0.6667, 0.3995], ["Si", 0.3333, 0.1667, 0.3995], ["Si", 0.5, 0.5, 0.3995], ["Si", 0.6667, 0.8333, 0.3995], ["Si", 0.5, 1.0, 0.3995], ["Si", 0.6667, 0.3333, 0.3995], ["Si", 0.8333, 0.6667, 0.3995], ["Si", 0.8333, 0.1667, 0.3995], ["C", 0.1667, 0.6667, 0.385], ["C", 0.3333, 0.0, 0.385], ["C", 0.1667, 0.1667, 0.385], ["C", 0.3333, 0.5, 0.385], ["C", 0.5, 0.8333, 0.385], ["C", 0.5, 0.3333, 0.385], ["C", 0.6667, 0.6667, 0.385], ["C", 0.8333, 0.0, 0.385], ["C", 0.6667, 0.1667, 0.385], ["C", 0.8333, 0.5, 0.385], ["C", 0.0, 0.8333, 0.385], ["C", 0.0, 0.3333, 0.385], ["H", 0.1667, 0.6667, 0.3603], ["H", 0.3333, 0.0, 0.3603], ["H", 0.1667, 0.1667, 0.3603], ["H", 0.3333, 0.5, 0.3603], ["H", 0.5, 0.8333, 0.3603], ["H", 0.5, 0.3333, 0.3603], ["H", 0.6667, 0.6667, 0.3603], ["H", 0.8333, 0.0, 0.3603], ["H", 0.6667, 0.1667, 0.3603], ["H", 0.8333, 0.5, 0.3603], ["H", 0.0, 0.8333, 0.3603], ["H", 0.0, 0.3333, 0.3603], ["Si", 0.9995, 0.5001, 0.9993], ["Si", 0.1637, 0.8308, 0.9994], ["Si", 0.9986, 0.9987, 1.0], ["Si", 0.1656, 0.3323, 0.9996], ["Si", 0.3316, 0.6618, 0.9994], ["Si", 0.3335, 0.1665, 0.0001], ["Si", 0.5008, 0.4993, 0.0008], ["Si", 0.6627, 0.8307, 0.9992], ["Si", 0.4973, 0.9976, 0.0019], ["Si", 0.6667, 0.3328, 0.9992], ["Si", 0.8328, 0.6676, 0.0007], ["Si", 0.83, 0.1654, 0.9984], ["C", 0.1664, 0.6649, 0.0136], ["C", 0.3309, 0.9981, 0.0147], ["C", 0.166, 0.1659, 0.0141], ["C", 0.3327, 0.4978, 0.0145], ["C", 0.4971, 0.8298, 0.0142], ["C", 0.5002, 0.3328, 0.0142], ["C", 0.6665, 0.6675, 0.0145], ["C", 0.8304, 0.9983, 0.0134], ["C", 0.665, 0.1651, 0.0144], ["C", 0.8336, 0.5007, 0.0141], ["C", 0.9993, 0.8333, 0.0146], ["C", 0.9976, 0.3324, 0.0137], ["Si", 0.1666, 0.6662, 0.0576], ["Si", 0.3325, 0.9994, 0.0581], ["Si", 0.1666, 0.1667, 0.0578], ["Si", 0.3329, 0.4994, 0.058], ["Si", 0.4993, 0.8322, 0.0579], ["Si", 0.5002, 0.3331, 0.0578], ["Si", 0.6669, 0.6673, 0.058], ["Si", 0.8324, 0.9996, 0.0574], ["Si", 0.6668, 0.1667, 0.0578], ["Si", 0.8335, 0.5, 0.0578], ["Si", 0.0001, 0.8335, 0.058], ["Si", 0.9992, 0.333, 0.0575], ["C", 0.1667, 0.5, 0.0724], ["C", 0.3333, 0.8333, 0.0724], ["C", 0.1667, 1.0, 0.0724], ["C", 0.3333, 0.3333, 0.0724], ["C", 0.5, 0.6667, 0.0724], ["C", 0.5, 0.1667, 0.0724], ["C", 0.6667, 0.5, 0.0724], ["C", 0.8333, 0.8333, 0.0724], ["C", 0.6667, 1.0, 0.0724], ["C", 0.8333, 0.3333, 0.0724], ["C", 0.0, 0.6667, 0.0724], ["C", 0.0, 0.1667, 0.0724], ["Si", 0.1667, 0.5, 0.1161], ["Si", 0.3333, 0.8333, 0.1161], ["Si", 0.1667, 1.0, 0.1161], ["Si", 0.3333, 0.3333, 0.1161], ["Si", 0.5, 0.6667, 0.1161], ["Si", 0.5, 0.1667, 0.1161], ["Si", 0.6667, 0.5, 0.1161], ["Si", 0.8333, 0.8333, 0.1161], ["Si", 0.6667, 1.0, 0.1161], ["Si", 0.8333, 0.3333, 0.1161], ["Si", 0.0, 0.6667, 0.1161], ["Si", 0.0, 0.1667, 0.1161], ["C", 0.1667, 0.6667, 0.1306], ["C", 0.3333, 0.0, 0.1306], ["C", 0.1667, 0.1667, 0.1306], ["C", 0.3333, 0.5, 0.1306], ["C", 0.5, 0.8333, 0.1306], ["C", 0.5, 0.3333, 0.1306], ["C", 0.6667, 0.6667, 0.1306], ["C", 0.8333, 0.0, 0.1306], ["C", 0.6667, 0.1667, 0.1306], ["C", 0.8333, 0.5, 0.1306], ["C", 0.0, 0.8333, 0.1306], ["C", 0.0, 0.3333, 0.1306], ["Si", 0.1667, 0.6667, 0.1741], ["Si", 0.3333, 0.0, 0.1741], ["Si", 0.1667, 0.1667, 0.1741], ["Si", 0.3333, 0.5, 0.1741], ["Si", 0.5, 0.8333, 0.1741], ["Si", 0.5, 0.3333, 0.1741], ["Si", 0.6667, 0.6667, 0.1741], ["Si", 0.8333, 0.0, 0.1741], ["Si", 0.6667, 0.1667, 0.1741], ["Si", 0.8333, 0.5, 0.1741], ["Si", 0.0, 0.8333, 0.1741], ["Si", 0.0, 0.3333, 0.1741], ["C", 1.0, 0.5, 0.1885], ["C", 0.1667, 0.8333, 0.1885], ["C", 0.0, 0.0, 0.1885], ["C", 0.1667, 0.3333, 0.1885], ["C", 0.3333, 0.6667, 0.1885], ["C", 0.3333, 0.1667, 0.1885], ["C", 0.5, 0.5, 0.1885], ["C", 0.6667, 0.8333, 0.1885], ["C", 0.5, 1.0, 0.1885], ["C", 0.6667, 0.3333, 0.1885], ["C", 0.8333, 0.6667, 0.1885], ["C", 0.8333, 0.1667, 0.1885], ["Si", 1.0, 0.5, 0.2322], ["Si", 0.1667, 0.8333, 0.2322], ["Si", 0.0, 0.0, 0.2322], ["Si", 0.1667, 0.3333, 0.2322], ["Si", 0.3333, 0.6667, 0.2322], ["Si", 0.3333, 0.1667, 0.2322], ["Si", 0.5, 0.5, 0.2322], ["Si", 0.6667, 0.8333, 0.2322], ["Si", 0.5, 1.0, 0.2322], ["Si", 0.6667, 0.3333, 0.2322], ["Si", 0.8333, 0.6667, 0.2322], ["Si", 0.8333, 0.1667, 0.2322], ["C", 0.1667, 0.6667, 0.2467], ["C", 0.3333, 0.0, 0.2467], ["C", 0.1667, 0.1667, 0.2467], ["C", 0.3333, 0.5, 0.2467], ["C", 0.5, 0.8333, 0.2467], ["C", 0.5, 0.3333, 0.2467], ["C", 0.6667, 0.6667, 0.2467], ["C", 0.8333, 0.0, 0.2467], ["C", 0.6667, 0.1667, 0.2467], ["C", 0.8333, 0.5, 0.2467], ["C", 0.0, 0.8333, 0.2467], ["C", 0.0, 0.3333, 0.2467], ["H", 0.1667, 0.6667, 0.2714], ["H", 0.3333, 0.0, 0.2714], ["H", 0.1667, 0.1667, 0.2714], ["H", 0.3333, 0.5, 0.2714], ["H", 0.5, 0.8333, 0.2714], ["H", 0.5, 0.3333, 0.2714], ["H", 0.6667, 0.6667, 0.2714], ["H", 0.8333, 0.0, 0.2714], ["H", 0.6667, 0.1667, 0.2714], ["H", 0.8333, 0.5, 0.2714], ["H", 0.0, 0.8333, 0.2714], ["H", 0.0, 0.3333, 0.2714], ["O", 0.8209, 0.0157, 0.9055], ["O", 0.5233, 0.0832, 0.8352], ["N", 0.831, 0.1697, 0.6719], ["Zr", 0.9804, 0.719, 0.9306], ["O", 0.7098, 0.2058, 0.7864], ["O", 0.1775, 0.8739, 0.9013], ["O", 0.3397, 0.1606, 0.9626], ["Ti", 0.2356, 0.751, 0.6983], ["N", 0.8119, 0.8557, 0.7274], ["O", 0.2056, 0.802, 0.7876], ["N", 0.5514, 0.791, 0.903], ["O", 0.4588, 0.2474, 0.8893], ["Zr", 0.0086, 0.1192, 0.8178], ["O", 0.6741, 0.6329, 0.904], ["N", 0.1596, 0.8283, 0.9597], ["O", 0.5354, 0.1964, 0.7196], ["O", 0.9987, 0.4841, 0.6695], ["N", 0.3237, 0.6681, 0.6728], ["O", 0.4996, 0.4896, 0.6696], ["Zr", 0.7354, 0.8365, 0.8769], ["O", 0.9969, 0.0042, 0.9621], ["Ti", 0.1734, 0.7312, 0.8685], ["Ti", 0.3297, 0.9182, 0.8209], ["O", 0.6909, 0.8349, 0.6706], ["N", 0.3866, 0.1042, 0.7833], ["Zr", 0.7101, 0.5147, 0.8718], ["Ti", 0.8555, 0.0191, 0.6972], ["O", 0.158, 0.1418, 0.8495], ["O", 0.9831, 0.2905, 0.8357], ["Ti", 0.3909, 0.6598, 0.8762], ["Ti", 0.9504, 0.8945, 0.7585], ["O", 0.3395, 0.9144, 0.7225], ["Zr", 0.6708, 0.0257, 0.8107], ["O", 0.5094, 0.4292, 0.8473], ["Ti", 0.6454, 0.1399, 0.6973], ["O", 0.5129, 0.5137, 0.9634], ["Zr", 0.3442, 0.5155, 0.7], ["O", 0.5982, 0.6715, 0.7784], ["Ti", 0.5387, 0.6366, 0.9319], ["O", 0.9542, 0.1675, 0.7246], ["O", 0.6641, 0.0036, 0.7213], ["Zr", 0.3202, 0.3308, 0.8762], ["Ti", 0.5729, 0.5083, 0.7512], ["O", 0.4904, 0.9902, 0.9635], ["Zr", 0.9872, 0.7286, 0.8129], ["N", 0.1587, 0.8842, 0.8423], ["Ti", 0.8548, 0.5151, 0.742], ["O", 0.7978, 0.9907, 0.8417], ["O", 0.3489, 0.1831, 0.6698], ["Zr", 0.454, 0.552, 0.8148], ["O", 0.8442, 0.0676, 0.7822], ["O", 0.0015, 0.5023, 0.9601], ["O", 0.9363, 0.853, 0.8926], ["Ti", 0.1253, 0.4753, 0.8188], ["O", 0.1638, 0.3479, 0.6706], ["O", 0.5585, 0.7104, 0.8472], ["N", 0.4771, 0.0037, 0.9038], ["Zr", 0.5735, 0.8093, 0.7459], ["Ti", 0.8797, 0.2493, 0.7596], ["Ti", 0.5584, 0.1574, 0.8792], ["N", 0.0051, 0.4286, 0.7786], ["O", 0.9374, 0.7201, 0.7653], ["Ti", 0.1136, 0.9827, 0.8787], ["N", 0.7147, 0.5254, 0.7199], ["N", 0.838, 0.3337, 0.7249], ["O", 0.9717, 0.9162, 0.8022], ["O", 0.3527, 0.6875, 0.7334], ["Ti", 0.8274, 0.3463, 0.9388], ["N", 0.1571, 0.3356, 0.9597], ["Zr", 0.6388, 0.9906, 0.9297], ["O", 0.5179, 0.0141, 0.669], ["Ti", 0.1721, 0.5593, 0.754], ["O", 0.1428, 0.0122, 0.7469], ["N", 0.5473, 0.6335, 0.7208], ["O", 0.8341, 0.6735, 0.6682], ["Zr", 0.3293, 0.002, 0.9374], ["Ti", 0.7209, 0.694, 0.6977], ["O", 0.7201, 0.3467, 0.8488], ["O", 0.0332, 0.3441, 0.9069], ["N", 0.2781, 0.4728, 0.8474], ["Ti", 0.2725, 0.9492, 0.7569], ["O", 0.1711, 0.1382, 0.9059], ["Ti", 0.3065, 0.2367, 0.766], ["O", 0.2193, 0.6373, 0.8988], ["O", 0.1504, 0.2349, 0.7853], ["O", 0.9861, 0.0125, 0.6705], ["N", 0.8884, 0.5276, 0.9004], ["O", 0.8159, 0.6716, 0.8421], ["Zr", 0.0021, 0.152, 0.9335], ["O", 0.2851, 0.5653, 0.7903], ["O", 0.7262, 0.4581, 0.7767], ["N", 0.3419, 0.7855, 0.8473], ["Zr", 0.9193, 0.3818, 0.8728], ["O", 0.6524, 0.3161, 0.6691], ["N", 0.0419, 0.5756, 0.84], ["Zr", 0.5833, 0.288, 0.8044], ["O", 0.3271, 0.6421, 0.961], ["O", 0.5163, 0.8816, 0.7864], ["Ti", 0.9813, 0.3366, 0.6949], ["O", 0.6432, 0.8234, 0.9607], ["O", 0.1521, 0.427, 0.7252], ["Ti", 0.2015, 0.4913, 0.9343], ["O", 0.7397, 0.2226, 0.9001], ["N", 0.3946, 0.3514, 0.7293], ["O", 0.079, 0.6373, 0.7286], ["N", 0.6867, 0.3346, 0.9601], ["O", 0.1669, 0.8218, 0.6693], ["N", 0.3649, 0.5006, 0.9081], ["Ti", 0.4946, 0.3078, 0.695], ["N", 0.4581, 0.3825, 0.7885], ["O", 0.8397, 0.6759, 0.9627], ["N", 0.8283, 0.1665, 0.9579]]}, "definitions": "The barrier for holes is the channel's valence edge less the insulator's, and that for electrons is the insulator's conduction edge less the channel's. By our own rule, the glass's valence edge passes over one filled level for every 20 anions, which in oxides usually puts it 0.2 to 0.7 eV under the highest, and with nitrogen can put it further. Its conduction edge passes over up to as many empty levels that are spread over fewer than ten atoms.", "run_times": ["r²SCAN and HSE06 on the channel's crystal (8 atoms): 8 s on 16 vCPUs (Intel Xeon).", "melt, quench and vibrations of the glass with PET-MAD, 6 runs (104 atoms): 2,032 to 2,480 s each on 4 vCPUs (AMD EPYC).", "r²SCAN relaxation of the glass in the DFT code, 6 runs (104 atoms): 217 to 695 s each on 16 vCPUs (Intel Xeon).", "levels of the glass in the DFT code, once with HSE06 and twice with dielectric-dependent PBE0, 6 runs (104 atoms): 443 to 701 s each on 16 vCPUs (Intel Xeon).", "melt and quench of the insulator on the channel with PET-MAD, 10 runs (280 atoms): 1,261 to 2,161 s each on 16 vCPUs (AMD EPYC).", "r²SCAN relaxation of the stack in the DFT code, 10 runs (376 atoms): 255 to 685 s each on 16 vCPUs (Intel Xeon)."]}